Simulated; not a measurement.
{"formula": "Mg2ZnO3", "space_group": "Cmc2_1", "property": "point defect", "of": {"defect": "interstitial Mg"}, "method": {"name": "r²SCAN supercell at one k-point, searched from several starting structures in PBEsol, corrected for its size, and set against HSE06's band edges", "program": "VASP 6.6.1, with our DFT code for the band edges and the permittivity, and pydefect 0.10.1 for the correction"}, "notes": ["Charges from +2 to 0 were calculated, in a supercell of 72 atoms whose images lie 9.8 Å apart. There, at one mean-value k-point, away from Γ, VASP relaxed seven defect structures with PBEsol, and then, with r²SCAN, the best at each charge that the defect held. A relaxation stops, often at its first step in the second functional, once it is predicted to gain under 4 meV more in the first or 8 meV in the second, and that gain is counted. One that runs out of steps may have up to 50 meV left. The size correction (after Kumagai and Oba) uses a static permittivity of 6.1 to 7.3 by axis.", "Only its likeliest places were calculated, so a lower one may have been missed. Only the nearest neighbours are listed, so longer bonds may be left out. HSE06 often makes so wide a gap too narrow, by a few tenths of an eV or, in the widest, by over 2 eV, so levels may lie further from one edge or both than is given, and one just inside the true gap may be missed. The edges' error also passes into the formation energies of charged states, and of those with a shallow or localised carrier.", "The remaining notes are on the crystal's structure and ground state.", "The gap in r²SCAN is typically 20 to 30% too narrow, by our tests."], "caution": "Some of these results are doubtful; see the notes after them.", "structure": {"cell": {"a": 9.781, "b": 5.645, "c": 5.131}, "sites": [["Mg", "8b", 0.1663, 0.168, 0], ["Zn", "4a", 0, 0.3324, 0.4979], ["O", "4a", 0, 0.3329, 0.8865], ["O", "8b", 0.1677, 0.1648, 0.3856]], "relaxed_in": "r²SCAN", "starting_structure": "a calculated one from the Alexandria database"}, "values": {"host_band_gap_eV": 4.3, "stable_charges": [2, 1], "further_charges_may_be_stable": true, "transition_levels": [{"charges": "+2/+1", "above_valence_band_eV": null, "below_conduction_band_eV": null}], "formation_energy_with_fermi_level_at_valence_band_top_eV": {"+2": -2.35, "+1": null}, "formation_energy_with_fermi_level_in_mid_gap_eV": 1.95, "growth_for_these_energies": {"favours_the_defect": "most", "chemical_potentials_from_elements_at_0_K_eV": {"Mg": -2.67}, "in_equilibrium_with": ["the phases into which the crystal would decompose, in its place", "elemental Zn", "solid MgO from the Materials Project", "solid ZnO from the Materials Project"]}, "opposite_growth": {"chemical_potentials_from_elements_at_0_K_eV": {"Mg": -4.85}, "in_equilibrium_with": ["the phases into which the crystal would decompose, in its place", "O₂ gas at 1000 K and 1 bar", "solid MgO from the Materials Project"], "adds_to_formation_energy_eV": 2.17}}, "ground_state": {"method": "r²SCAN", "program": "our DFT code", "energy_above_hull_meV_per_atom": 72, "magnetic_order": "none"}, "notes_on_the_results": {"notes": ["Aligned by the mean electrostatic potential, HSE06's valence-band top lies 0.87 eV below r²SCAN's, and its conduction-band bottom 0.26 eV above r²SCAN's, whose gap is 3.17 eV with the supercell's settings. Unless it is said below, a deep level stays put while those edges move, so its depth changes by that edge's shift.", "The level (+2/+1) isn't settled: at a charge of +1, no state was found that holds its electron, but with a calculated band mass of 0.34 free-electron masses that would be bound too tightly for a hydrogen-like model. It isn't known whether the defect can turn negative.", "At a charge of +2, it has 5 O at 1.95 to 2.22 Å, and one Zn atom has moved 0.8 Å away from it.", "These energies put the crystal 72 meV per atom above its competing phases of other formulas, so it is taken as level with them, which narrows the chemical potentials' range or fixes them. From its element at 0 K, whatever else that would form, it costs 2.67 eV less.", "These further numbers aren't settled. With a calculated band mass of 0.34 free-electron masses, a hydrogen-like model would bind the electron at a charge of +1 by roughly 0.43 eV, though it doesn't hold for so tight an orbit.", "Whether a charge more negative than +1 is stable isn't known, since that turns on an energy that this method can't give.", "These numbers aren't settled, and are only for information. With the Fermi level at the valence-band top, the formation energy came out at 1.70 eV or less at a charge of +1 and 5.88 eV or less at 0. A bound isn't a run's energy, but that of the next charge with a weakly bound carrier added.", "O₂ is taken as no richer than at 1000 K and 1 bar, and all else is at 0 K. With the Fermi level less than 1.18 eV above the valence-band top its energy is below zero, so it would form until it had pushed the Fermi level back. No growth is in equilibrium with so unstable a crystal. Its own atoms' chemical potentials are on average 0.07 eV higher than those that are used, and one element's may be many times that, which would shift the formation energies, but not the levels.", "The remaining notes are on the crystal's structure and ground state.", "Another structure of this formula, one from the Materials Project in space group P-3m1, lies 38 meV per atom below the crystal."], "on_the_method": {"known_error": "This sort of defect wasn't checked systematically, but donors' levels deeper than 0.1 eV were 0.4 eV from measured ones on average, and anion vacancies' 0.6 eV; formation energies were 0.5 eV off for Schottky and Frenkel pairs, nearly all in halides, and a like calculation of neutral oxygen vacancies was 0.8 eV off."}}, "run_times": {"this_property": ["Our DFT code, r²SCAN single point (12 atoms, 72 k-points): 8 s on 4 vCPUs (AMD EPYC).", "Our DFT code, HSE06 single point (12 atoms, 36 k-points): 18 s on 16 vCPUs (AMD EPYC).", "Our DFT code, r²SCAN single point with band energies (12 atoms, 150 k-points, bands at 4 k-points): 12 s on 4 vCPUs (AMD EPYC).", "Our DFT code, r²SCAN DFPT Γ-point phonons, permittivity and Born charges with their ground state (12 atoms, 72 k-points, further k-points of its own for the field's response): 24 s on 16 vCPUs (AMD EPYC).", "pydefect, finite-size charge corrections, 6 runs: 2 to 3 s each on 4 vCPUs (AMD EPYC), summing to 13 s.", "Its runs, timed or not, include those on the perfect crystal, and any on an element, but not those behind its hull of competing phases."]}}